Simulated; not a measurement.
{"formula": "YCuO3", "space_group": "Pnma", "property": "surface energy and band edges", "of": {"face": "(0 1 0)", "terminations": ["O, with Cu at 0.34 Å beneath it as cut", "YO, with O at 1.40 Å beneath it as cut"]}, "method": {"name": "r²SCAN on a slab", "program": "dft"}, "notes": ["The cut breaks 18.6 Y–O (2.33 to 2.48 Å) and 6.2 Cu–O (1.87 Å) bonds per nm², for the two new faces together.", "The slab's two sides differ, so its energy and stress are their means, and any pair of numbers is in the order of the terminations.", "The slab is bare and stoichiometric. A learned potential (PET-OMat) chose its cut."], "caution": "Some of these results are doubtful; see the notes after them.", "structure": {"cell": {"a": 6.22, "b": 6.959, "c": 5.199}, "sites": [["Y", "4c", 0.1039, 0.25, 0.4757], ["Cu", "4a", 0, 0, 0], ["O", "4c", 0.4555, 0.25, 0.6192], ["O", "8d", 0.155, 0.5495, 0.7074]], "relaxed_in": "r²SCAN", "starting_structure": "a calculated one from the Materials Project", "slab": {"atoms": 60, "thickness_A": 20.9, "surface_cell": {"a": 5.2, "b": 6.22, "gamma": 90.0}}}, "values": {"mean_surface_energy_J_per_m2": null, "ionisation_energy_eV": null, "electron_affinity_eV": null}, "ground_state": {"method": "r²SCAN", "program": "dft", "energy_above_hull_meV_per_atom": 31, "magnetic_order": "none"}, "notes_on_the_results": {"notes": ["As cut, the slab has an electric field inside, from a polar cut or from charge that passes between its sides, and it wasn't relaxed. Another termination of this face needn't have one. Such a field tilts a slab's levels, and makes its energy depend on its thickness. So its figures are unreliable, and none is given as a value.", "The remaining notes are on the crystal's structure and ground state.", "Another structure of this formula, one from Alexandria in space group Pbcm, lies 23 meV per atom below the crystal.", "In r²SCAN, a gap as narrow as this crystal's is often half the real one, or less."], "on_the_method": {"known_error": "None applies, since it gives no value."}}, "run_times": {"this_property": ["The learned potential PET-OMat, first guess at the structure, which DFT may not use (20 atoms): 8 s on 4 vCPUs (AMD EPYC).", "The learned potential PET-OMat, screening and relaxations of candidate slabs, 3 runs (at most 128 atoms): from 2.2 min (1 face) to 6.3 min (13 faces) on 16 vCPUs, summing to 13 min.", "r²SCAN relaxation in a fixed cell, 9 runs (cell with vacuum): from 25 s (40 atoms, 20 k-points, 5 steps) to 4.9 min (120 atoms, 24 k-points, 6 steps) on 16 vCPUs (AMD EPYC), summing to 17 min.", "r²SCAN single point, 18 runs: from 12 s (40 atoms, 75 k-points) to 5.4 min (120 atoms, 54 k-points, cell with vacuum) on 16 vCPUs (AMD EPYC), summing to 28 min.", "r²SCAN single point, 4 runs: from 18 s (20 atoms, 150 k-points) to 42 s (40 atoms, 12 k-points, cell with vacuum) on 4 vCPUs (AMD EPYC), summing to 1.8 min.", "r²SCAN single point with band energies, 3 runs (cell with vacuum): from 71 s (60 atoms, 30 k-points, bands at 22 k-points) to 4.2 min (120 atoms, 15 k-points, bands at 17 k-points) on 16 vCPUs (AMD EPYC), summing to 7.7 min.", "r²SCAN single point with band energies, 2 runs (20 atoms, bands at 1 k-point): 17 s (90 k-points) and 19 s (108 k-points) on 4 vCPUs (AMD EPYC).", "HSE06 single point with band energies (20 atoms, 90 k-points, bands at 2 k-points): 37 s on 16 vCPUs (AMD EPYC).", "HSE06 single point, 4 runs (cell with vacuum): from 1.7 min (40 atoms, 12 k-points) to 16 min (80 atoms, 8 k-points) on 16 vCPUs (AMD EPYC), summing to 27 min.", "Together these used 25 vCPU-hours.", "These runs were for 5 cuts of its faces together."]}}